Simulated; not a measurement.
{"formula": "La3Te4", "space_group": "I-43d", "property": "relaxed structure and ground state", "method": {"name": "PBEsol", "program": "VASP 6.6.1", "in_general": "The crystal is relaxed with density functional theory in VASP, a plane-wave PAW code, using PBEsol, a GGA functional, with spin. DFT starts from a learned potential's guess (PET-MAD or PET-OMat) where that lies near the starting structure, and from the starting structure too where the guess goes far. A few collinear magnetic orders are tried wherever a moment survives, and the relaxation keeps the starting symmetry unless such an order lowers it. All this is at 0 K, for perfectly ordered crystals, without zero-point energy, spin–orbit coupling, a Hubbard U or long-range dispersion forces. VASP gives the energies, forces and stresses, and our own optimiser moves the atoms and the cell, with the stress corrected for the finite cutoff."}, "values": {"volume_Å3_per_atom": 30.89, "density_g_per_cm3": 7.12, "formation_energy_eV_per_atom": -1.62, "band_gap_eV": 0.0, "magnetic_order": "none"}, "structure": {"cell": {"a": 9.528}, "sites": [["La", "12a", 0.375, 0, 0.25], ["Te", "16c", 0.0771, 0.0771, 0.0771]], "relaxed_in": "PBEsol", "starting_structure": "a measured one from the Crystallography Open Database", "before_relaxation": {"space_group": "I-43d", "cell": {"a": 9.619}, "sites": [["La", "12a", 0.375, 0, 0.25], ["Te", "16c", 0.083, 0.083, 0.083]]}}, "measured": ["Measured at an unlisted temperature: a = 9.619 Å (Inorganic Materials (USSR) 1, 943, 1965; COD 1537887). The relaxed volume is 2.8% smaller. In the measured cell, the relaxed fractional coordinates put every atom within 0.10 Å of its measured place."], "notes_on_the_results": {"notes": ["Relaxed La₃Te₄: space group I-43d, 14 atoms in the primitive cell, 30.89 Å³ per atom, 7.12 g/cm³", "Neighbours: La has 8 Te (4 at 3.23 and 4 at 3.36 Å). Te has 6 La (3 at 3.23 and 3 at 3.36 Å).", "DFT ends in this structure both from the starting structure and from a learned potential's guess.", "Formation energy: −1.620 eV per atom, from double hcp La (space group P6_3/mmc) and trigonal Te (space group P3_121).", "Magnetism: no moments. No lower state came from starting with parallel spins.", "Band gap (PBEsol): none, so it is a metal. The density of states at the Fermi level, averaged over about 0.1 eV, is 0.90 per eV per atom."]}, "run_times": {"this_calculation": ["VASP, PBEsol single point, 5 runs (14 atoms): from 32 s (4×4×4 k-mesh, light settings) to 76 s (3×3×3 k-mesh, spin-polarised, light settings) on 16 vCPUs, summing to 4.8 min.", "The learned potential PET-OMat, finite-difference Hessian to precondition DFT's relaxation, 2 runs (14 atoms): 9 s each on 4 vCPUs (Intel Xeon).", "VASP, PBEsol relaxation, 2 runs (14 atoms, 4 steps): 80 s (3×3×3 k-mesh) and 2.7 min (4×4×4 k-mesh) on 16 vCPUs (Intel Xeon).", "VASP, PBEsol single point with band energies (14 atoms, 5×5×5 k-mesh, bands at 32 k-points): 4.5 min on 16 vCPUs (Intel Xeon).", "Together these used 3.6 vCPU-hours."]}}